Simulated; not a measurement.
{"material": "amorphous La₀.₉Tm₀.₁O₁.₅ on 4H-SiC", "family": "amorphous insulators on GaN and silicon carbide", "design": {"channel": "4H-SiC", "host": "La", "guest": "Tm", "share": 0.1, "nitrogen": 0}, "what": "one cell of amorphous La₀.₉Tm₀.₁O₁.₅", "formula": "La34Tm4O57", "method": "Quenched from the melt with the learned potential PET-MAD, which also gave the vibrations, and relaxed with its cell in r²SCAN (our DFT code). The gap with vibrations is from one snapshot, so its difference from the gap at rest is noisy. A gap is at Γ. It passes over one filled level for every 20 anions, and up to as many empty ones that are spread over fewer than ten atoms. The optical permittivity is from r²SCAN in VASP.", "check_against_measurements": {"summary": "Barriers for holes were compared with 18 photoemission values from three groups, mostly of simple oxides on GaN. A change of insulator within one group's values was 0.63 eV off, against 1.03 eV for predicting no change, but among the metal oxides alone it was hardly better than predicting no change. Barriers for electrons failed the same check (1.6 eV off, no better than no change), and oxynitrides, the interface's own dipole and the other properties are unchecked.", "properties": {"barrier for holes": {"bar": "missed, with an error in a change of 0.63 eV, where 0.5 was allowed and predicting no change gives 1.03", "least_change_taken_as_resolved": "0.65 eV"}}, "failed": {"barrier for electrons": "an error in a change of 1.63 eV, against a bar of 0.50 and 1.60 for predicting no change"}}, "known_limit": "Against 12 measured cases on GaN and SiC, ten of this method's conduction edges were within about 0.8 eV, as often high as low. MgO's was about 3 eV too low, and that of an oxide of Al and Ti 1.5 eV too high. So a change in the barrier for electrons between insulators was no better than predicting none. Where our DFT code holds a lanthanide's 4f shell in the core, it uses pslibrary's PAW files with an added f projector. That projector was set by agreement with VASP, so a repeat in VASP isn't wholly independent.", "caveats": ["The learned potential treated Tm as Lu. DFT has Tm with its 4f shell in the core, so the edges leave out any 4f levels.", "By our own rule, a cell is partly crystallised if its cations' strongest Bragg peak is over half a perfect crystal's. Glassy ones have 0.15 to 0.4 of it, and some lie between.", "The hybrid's gaps of these glasses can miss those of real films by about 2 eV either way. Silica's is 9.9 eV against a measured 8.9 (Afanas'ev and Stesmans, 2000), and MgO's barriers on GaN are 2.3 eV for holes and 0.1 for electrons, against a measured 1.2 and 2.8 (Supardan and colleagues, 2019)."], "quench_ps": 13.8, "partly_crystallised": false, "density_g_cm3": 6.233, "optical_permittivity_zz": 4.176, "gap_ev": {"r2scan": 3.647, "hse06": 4.63, "dielectric_dependent_pbe0": 5.277, "dielectric_dependent_pbe0_with_vibrations": 5.176}, "cations": {"La": {"anions_around": 6.059, "median_bond_angstrom": 2.439}, "Tm": {"anions_around": 5.75, "median_bond_angstrom": 2.229}}, "largest_force_left_ev_angstrom": 0.046, "structure_from_learned_potential": {"lattice_angstrom": [[11.86, 0.0, 0.0], [0.0, 11.86, 0.0], [0.0, 0.0, 11.86]], "sites_fractional": [["La", 0.0209, 0.6442, 0.0006], ["O", 0.6452, 0.7157, 0.3291], ["La", 0.798, 0.437, 0.9054], ["La", 0.9178, 0.345, 0.5875], ["O", 0.5828, 0.5843, 0.524], ["La", 0.0964, 0.8975, 0.866], ["La", 0.0818, 0.6341, 0.4214], ["O", 0.7274, 0.015, 0.9395], ["O", 0.9894, 0.5102, 0.8484], ["Tm", 0.2476, 0.436, 0.5361], ["O", 0.7096, 0.802, 0.1147], ["O", 0.7313, 0.8403, 0.5191], ["O", 0.0345, 0.0997, 0.4913], ["La", 0.7265, 0.898, 0.3158], ["O", 0.6483, 0.5471, 0.0042], ["La", 0.6647, 0.1044, 0.5909], ["O", 0.0189, 0.2356, 0.7289], ["La", 0.4629, 0.6393, 0.3667], ["O", 0.514, 0.1357, 0.458], ["O", 0.3482, 0.5393, 0.932], ["O", 0.2664, 0.9401, 0.7765], ["La", 0.7757, 0.2085, 0.3181], ["O", 0.4255, 0.3696, 0.5364], ["La", 0.3056, 0.5398, 0.1409], ["La", 0.5519, 0.7828, 0.6035], ["Tm", 0.3919, 0.1943, 0.5808], ["O", 0.1483, 0.0706, 0.2035], ["La", 0.5316, 0.6366, 0.8679], ["O", 0.1728, 0.6195, 0.5989], ["O", 0.2972, 0.0314, 0.5307], ["O", 0.5416, 0.502, 0.234], ["La", 0.4106, 0.004, 0.3664], ["O", 0.9651, 0.2597, 0.2638], ["O", 0.3342, 0.1762, 0.2939], ["La", 0.1043, 0.3464, 0.8596], ["O", 0.2233, 0.2574, 0.5352], ["O", 0.4206, 0.8207, 0.4628], ["O", 0.179, 0.2394, 0.0115], ["Tm", 0.3189, 0.1761, 0.1049], ["La", 0.7275, 0.8738, 0.8055], ["O", 0.747, 0.297, 0.4973], ["O", 0.3169, 0.1725, 0.7492], ["La", 0.9768, 0.6605, 0.7107], ["O", 0.8647, 0.5661, 0.3275], ["O", 0.0672, 0.9015, 0.664], ["La", 0.7706, 0.6426, 0.4838], ["O", 0.396, 0.0089, 0.0543], ["O", 0.248, 0.4284, 0.7271], ["La", 0.408, 0.3292, 0.8235], ["O", 0.9747, 0.0386, 0.9427], ["O", 0.5605, 0.4496, 0.8038], ["O", 0.9064, 0.7807, 0.8731], ["La", 0.841, 0.1598, 0.8429], ["O", 0.0754, 0.4277, 0.4429], ["O", 0.0612, 0.8298, 0.0565], ["O", 0.8204, 0.0205, 0.6926], ["O", 0.1153, 0.5816, 0.1736], ["La", 0.7174, 0.6133, 0.1769], ["O", 0.5305, 0.839, 0.9103], ["La", 0.5539, 0.3822, 0.0671], ["O", 0.3854, 0.7114, 0.1865], ["O", 0.3936, 0.7031, 0.7089], ["O", 0.5662, 0.9618, 0.6971], ["O", 0.6068, 0.2559, 0.2179], ["La", 0.0111, 0.1638, 0.0908], ["La", 0.8649, 0.9083, 0.0647], ["O", 0.858, 0.5233, 0.6204], ["La", 0.4993, 0.8446, 0.1013], ["La", 0.9213, 0.9356, 0.5305], ["O", 0.1715, 0.8041, 0.407], ["La", 0.2553, 0.8334, 0.5898], ["O", 0.7045, 0.2781, 0.9853], ["La", 0.4541, 0.3311, 0.3345], ["La", 0.1493, 0.1014, 0.6576], ["O", 0.9506, 0.7288, 0.5253], ["O", 0.9433, 0.2959, 0.9595], ["La", 0.1178, 0.8813, 0.2349], ["O", 0.7758, 0.0557, 0.4298], ["O", 0.7868, 0.3192, 0.7368], ["O", 0.5366, 0.2287, 0.6894], ["O", 0.1353, 0.7011, 0.8405], ["O", 0.4567, 0.2166, 0.9791], ["O", 0.8019, 0.0735, 0.1659], ["La", 0.6197, 0.4089, 0.6242], ["O", 0.8802, 0.5292, 0.0803], ["O", 0.3116, 0.5012, 0.3667], ["O", 0.6681, 0.6974, 0.7439], ["La", 0.4274, 0.0112, 0.8421], ["La", 0.1376, 0.2006, 0.3694], ["La", 0.9798, 0.4522, 0.2346], ["O", 0.5644, 0.9763, 0.2373], ["Tm", 0.2649, 0.6014, 0.774], ["O", 0.3676, 0.3541, 0.1498], ["O", 0.929, 0.8766, 0.2659], ["La", 0.6232, 0.1109, 0.0746]]}, "structure_after_r2scan": {"lattice_angstrom": [[11.764, 0.429, 0.163], [0.429, 11.921, 0.236], [0.163, 0.236, 12.011]], "sites_fractional": [["La", 0.0266, 0.6452, 0.9918], ["O", 0.6389, 0.7187, 0.3194], ["La", 0.8077, 0.4444, 0.9022], ["La", 0.9166, 0.334, 0.5871], ["O", 0.5905, 0.5832, 0.5238], ["La", 0.0701, 0.8949, 0.8486], ["La", 0.1171, 0.6385, 0.401], ["O", 0.7201, 0.017, 0.9554], ["O", 0.9975, 0.5111, 0.8435], ["Tm", 0.2471, 0.4322, 0.543], ["O", 0.7217, 0.805, 0.1159], ["O", 0.7263, 0.8361, 0.5065], ["O", 0.0321, 0.1107, 0.4927], ["La", 0.7272, 0.8973, 0.3165], ["O", 0.6486, 0.5448, 0.9968], ["La", 0.6774, 0.0807, 0.5901], ["O", 0.0148, 0.2297, 0.7316], ["La", 0.4655, 0.6444, 0.3761], ["O", 0.5174, 0.11, 0.4661], ["O", 0.3403, 0.5627, 0.945], ["O", 0.2504, 0.9341, 0.7738], ["La", 0.7809, 0.21, 0.3218], ["O", 0.4231, 0.3597, 0.5281], ["La", 0.3101, 0.5632, 0.1448], ["La", 0.563, 0.7846, 0.6068], ["Tm", 0.3954, 0.1844, 0.584], ["O", 0.1653, 0.0732, 0.2031], ["La", 0.5264, 0.6372, 0.863], ["O", 0.1761, 0.6122, 0.5976], ["O", 0.2974, 0.0302, 0.5354], ["O", 0.5146, 0.5279, 0.216], ["La", 0.4069, 0.0011, 0.3729], ["O", 0.9681, 0.2626, 0.2615], ["O", 0.337, 0.1843, 0.3006], ["La", 0.1049, 0.3352, 0.8537], ["O", 0.2185, 0.2565, 0.5436], ["O", 0.4202, 0.8169, 0.4693], ["O", 0.1767, 0.2454, 0.0157], ["Tm", 0.3147, 0.1811, 0.1134], ["La", 0.721, 0.8708, 0.8316], ["O", 0.7482, 0.2832, 0.5055], ["O", 0.3164, 0.161, 0.7531], ["La", 0.9848, 0.6541, 0.6887], ["O", 0.8277, 0.5307, 0.3153], ["O", 0.062, 0.8903, 0.6447], ["La", 0.7788, 0.6322, 0.4715], ["O", 0.3943, 0.0108, 0.0554], ["O", 0.2564, 0.4217, 0.7337], ["La", 0.4145, 0.308, 0.8237], ["O", 0.9725, 0.0433, 0.95], ["O", 0.5354, 0.4501, 0.7973], ["O", 0.9052, 0.7831, 0.8887], ["La", 0.8275, 0.1622, 0.8512], ["O", 0.0828, 0.4281, 0.4248], ["O", 0.0771, 0.8275, 0.0457], ["O", 0.8074, 0.0185, 0.7233], ["O", 0.1152, 0.5966, 0.1887], ["La", 0.7125, 0.6134, 0.1667], ["O", 0.5241, 0.8282, 0.9265], ["La", 0.5468, 0.3911, 0.0603], ["O", 0.347, 0.7542, 0.204], ["O", 0.3924, 0.7025, 0.7102], ["O", 0.5603, 0.952, 0.7077], ["O", 0.6079, 0.2721, 0.2229], ["La", 0.0114, 0.1645, 0.0923], ["La", 0.8759, 0.9119, 0.0767], ["O", 0.8727, 0.5206, 0.6117], ["La", 0.4988, 0.8485, 0.114], ["La", 0.9632, 0.9203, 0.4759], ["O", 0.158, 0.8291, 0.4087], ["La", 0.2554, 0.8266, 0.5944], ["O", 0.6983, 0.284, 0.9816], ["La", 0.4465, 0.3372, 0.3286], ["La", 0.1458, 0.0961, 0.6552], ["O", 0.9573, 0.7148, 0.4989], ["O", 0.9403, 0.2966, 0.9578], ["La", 0.1562, 0.8754, 0.2105], ["O", 0.7897, 0.0462, 0.4232], ["O", 0.7844, 0.333, 0.7387], ["O", 0.5416, 0.2208, 0.6874], ["O", 0.13, 0.7013, 0.8221], ["O", 0.4556, 0.2255, 0.9964], ["O", 0.8049, 0.0811, 0.1706], ["La", 0.6153, 0.3993, 0.6245], ["O", 0.8885, 0.5378, 0.0769], ["O", 0.3047, 0.5269, 0.3824], ["O", 0.6737, 0.6998, 0.7515], ["La", 0.41, 0.9911, 0.8462], ["La", 0.1389, 0.2075, 0.3736], ["La", 0.9848, 0.4553, 0.2375], ["O", 0.5631, 0.9799, 0.2379], ["Tm", 0.2694, 0.594, 0.7764], ["O", 0.3532, 0.3675, 0.1573], ["O", 0.9495, 0.8797, 0.2661], ["La", 0.6211, 0.1173, 0.0861]]}, "run_times": ["r²SCAN and HSE06 on the channel's crystal in our DFT code (8 atoms): 8 s on 16 vCPUs (Intel Xeon).", "melt, quench and vibrations of the glass with PET-MAD, 6 runs (95 atoms): 990 to 1,668 s each on 4 vCPUs (AMD EPYC, Intel Xeon).", "r²SCAN relaxation of the glass in our DFT code, 6 runs (95 atoms): 172 to 1,456 s each on 16 vCPUs (AMD EPYC, Intel Xeon).", "levels of the glass in our DFT code, once with HSE06 and twice with dielectric-dependent PBE0, 6 runs (95 atoms): 275 to 495 s each on 16 vCPUs (AMD EPYC, Intel Xeon).", "melt and quench of the insulator on the channel with PET-MAD, 10 runs (265 atoms): 951 to 2,254 s each on 16 vCPUs (AMD EPYC, Intel Xeon).", "r²SCAN relaxation of the stack in our DFT code, 10 runs (361 atoms): 263 to 1,034 s each on 16 vCPUs (AMD EPYC, Intel Xeon)."]}